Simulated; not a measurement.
{"formula": "FrSc(SeO4)2", "space_group": "P-3", "property": "point defect", "of": {"defect": "C on O's site", "site": ["O", "6g", 0.0678, 0.3486, 0.3646]}, "method": {"name": "r²SCAN supercell at one k-point, searched from several starting structures in PBEsol, corrected for its size, and set against HSE06's band edges", "program": "VASP 6.6.1, with our DFT code for the band edges and the permittivity, and pydefect 0.10.1 for the correction", "known_error": "Twenty-four acceptors' levels were 0.26 eV from measured ones on average, and mostly too deep; formation energies were 0.5 eV off for Schottky and Frenkel pairs, nearly all in halides, and a like calculation of neutral oxygen vacancies was 0.8 eV off."}, "notes": ["The band edges are HSE06's, by our DFT code, 6.2 eV apart. Aligned by the mean electrostatic potential, HSE06's valence-band top lies 0.83 eV below r²SCAN's, and its conduction-band bottom 0.55 eV above r²SCAN's, whose gap is 4.83 eV with the supercell's settings. These values leave out spin–orbit coupling, which narrows the ground state's gap by 0.04 eV. Unless it is said below, a deep level stays put while those edges move, so its depth changes by that edge's shift.", "Only the nearest neighbours are listed, so longer bonds may be left out.", "The remaining notes are on the crystal's structure and ground state.", "Nearly all the compounds of Fr from which the hull is built are copies of like elements' compounds, so a missing competing phase is likelier than usual.", "The gap in r²SCAN is typically 20 to 30% too narrow, by our tests."], "caution": "Some of these results are doubtful; see the notes after them.", "structure": {"cell": {"a": 5.263, "c": 9.144}, "sites": [["Fr", "1a", 0, 0, 0], ["Sc", "1b", 0, 0, 0.5], ["Se", "2d", "1/3", "2/3", 0.304], ["O", "2d", "1/3", "2/3", 0.1271], ["O", "6g", 0.0678, 0.3486, 0.3646]], "relaxed_in": "r²SCAN", "starting_structure": "a guess, made by putting other elements into another crystal's structure, with its cell estimated from like compounds, by learned potentials and a fit to DFT's volumes"}, "values": {"stable_charges": null, "transition_levels": null, "formation_energy_with_fermi_level_at_valence_band_top_eV": null, "formation_energy_with_fermi_level_in_mid_gap_eV": null}, "ground_state": {"method": "r²SCAN", "program": "our DFT code", "energy_above_hull_meV_per_atom": 0, "magnetic_order": "none"}, "notes_on_the_results": {"notes": ["Charges from +4 to −2 were calculated, in a supercell of 48 atoms whose images lie 10.5 Å apart. There, at one mean-value k-point, away from Γ, VASP relaxed 24 defect structures with PBEsol, and then, with r²SCAN, the best at each charge that the defect held. A relaxation stops, often at its first step in the second functional, once it is predicted to gain under 4 meV more in the first or 8 meV in the second, and that gain is counted. One that runs out of steps may have up to 50 meV left. The size correction (after Kumagai and Oba) uses a static permittivity of 7.2 to 7.3 by axis. Of two sites it is on the one that is lowest at a charge of −2, by 0.41 eV in PBEsol. Its other charges were started only there, and on another site its levels may differ.", "The defect's levels aren't settled, since at a charge of +4 and 0 the whole cell rearranged. Started from the same rearrangement, the perfect supercell gains nothing that matters in PBEsol, so the rearrangement is the defect's own, and reaches too far for this cell.", "The study goes on without counting those runs of the defect, so none of the numbers below is settled. As the Fermi level rises through the gap, the defect's charge goes from +2 to −1. (+2/−1) lies 2.91 eV above the valence-band top and 3.30 eV below the conduction-band bottom. It takes more than one electron at once (negative U), and there the charge +1 lies 0.09 eV higher and 0 lies 0.71 eV higher.", "At a charge of −1, with one unpaired electron and 83% of the atoms' spin on two O and one Se, it has 2 O at 1.21 to 1.29 Å, where O had 1 Se at 1.65 Å and 1 Sc at 2.09 Å (of which 1 Sc is now 3.16 Å away and 1 Se is now 2.00 Å away), and lies 1.0 Å off the site, and one O atom has moved 2.1 Å towards the defect's site. At a charge of +2, it has 1 O at 1.13 Å, where O had 1 Se at 1.65 Å and 1 Sc at 2.09 Å (of which 1 Sc is now 2.62 Å away and 1 Se is now 2.75 Å away), and lies 0.6 Å off the site, and one O atom has moved 2.1 Å off its site.", "Formation energy, not settled: 5.23 eV with the Fermi level in mid-gap (−0.41 eV at the valence-band top and 2.12 eV at the conduction-band bottom), with chemical potentials, counted from the elements at 0 K, of −3.02 eV for C and −0.54 eV for O, in equilibrium with solid CO₂ from the Materials Project and solid FrSc(SeO₃)₂ (structure by analogy). By these energies the crystal can't form from O₂ at 1000 K and 1 bar (−1.10 eV for O), so the growth that needs the least of that gas is taken, whether or not it is the best. Where the energy is below zero, the defect would form until it had moved the Fermi level.", "At a charge of +2 the defect can capture an electron from the conduction-band bottom, which frees 3.21 eV. Its luminescence isn't settled, since its levels aren't, so these numbers are only for information. The atoms then move, by 4.5 amu^½ Å in mass-weighted distance, and give 1.39 eV to phonons, so the emission peaks at 1.82 eV. Of that relaxation, 0.20 eV is the correction for the cell's size, mostly for the ions' polarisation beyond it. The motion and its forces are only those within the cell. By the forces that set off that motion, the phonons' mean energy is 66 meV, and so the Huang–Rhys factor is 21. That makes the band 0.71 eV wide at half its height in the cold, and 0.77 eV at 300 K. The two states' parabolas cross 0.60 eV up, which is the classical barrier to capture without light. Any error in HSE06's gap passes into these energies. This capture is at the level (+2/+1), 3.00 eV above the valence-band top and 3.21 eV below the conduction-band bottom. That isn't among the levels above, since the state at a charge of +1 misses being stable by 0.09 eV where it comes nearest. In that state, with one unpaired electron and 40% of the atoms' spin on one Se, it has 1 O at 1.15 Å, where O had 1 Se at 1.65 Å and 1 Sc at 2.09 Å (of which 1 Sc is now 2.47 Å away and 1 Se is now 2.47 Å away), and lies 0.6 Å off the site, and one O atom has moved 2.1 Å off its site.", "At a charge of +4, +2 and 0 at least one starting structure didn't settle, or rearranged the whole cell, and is left out.", "These further numbers aren't settled. States at a charge of +4 and 0 aren't counted, since the whole cell rearranged. If they are counted, then by r²SCAN's own states, at +4, +3, +2, +1, 0, −1 and −2, (+4/+2) lies 1.35 eV above the valence-band top, and the uncounted state at a charge of 0 misses being stable by 0.11 eV."]}, "run_times": {"this_property": ["Our DFT code, r²SCAN single point (12 atoms, 48 k-points): 10 s on 4 vCPUs (Intel Xeon).", "Our DFT code, HSE06 single point (12 atoms, 32 k-points): 19 s on 16 vCPUs (AMD EPYC).", "Our DFT code, r²SCAN single point with band energies (12 atoms, 144 k-points, bands at 4 k-points): 18 s on 4 vCPUs (Intel Xeon).", "Our DFT code, r²SCAN DFPT Γ-point phonons, permittivity and Born charges with their ground state (12 atoms, 48 k-points, 4×4×4 k-mesh for the field's response in a reduced basis, 128-point k-mesh for the sum of the electric susceptibility): 4.0 min on 16 vCPUs (Intel Xeon).", "pydefect, finite-size charge corrections, 29 runs: 2 to 3 s each on 4 vCPUs, summing to 63 s.", "Its runs, timed or not, include those on the perfect crystal, and any on an element, but not those behind its hull of competing phases."]}}